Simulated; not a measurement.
{"formula": "KNbS2", "space_group": "P6_3/mmc", "property": "point defect", "of": {"defect": "N on S's site"}, "method": {"name": "HSE06 supercell at one k-point, with the atoms held where r²SCAN left them after a search in PBEsol, and corrected for its size", "program": "VASP 6.6.1, with our DFT code for the band gap and the permittivities, and pydefect 0.10.1 for the correction"}, "notes": ["Charges from +1 to −1 were calculated, in a supercell of 72 atoms whose images lie 10.4 Å apart. There, at one mean-value k-point, away from Γ, VASP relaxed eight defect structures with PBEsol, and then, with r²SCAN, the best at each charge that the defect held. A relaxation stops, often at its first step in the second functional, once it is predicted to gain under 4 meV more in the first or 8 meV in the second, and that gain is counted. One that runs out of steps may have up to 50 meV left. The size correction (after Kumagai and Oba) uses a static permittivity of 7.4 to 13.8 by axis.", "Only the nearest neighbours are listed, so longer bonds may be left out."], "caution": "Some of these results are doubtful; see the notes after them.", "structure": {"cell": {"a": 3.463, "c": 15.542}, "sites": [["K", "2a", 0, 0, 0], ["Nb", "2b", 0, 0, 0.25], ["S", "4f", "1/3", "2/3", 0.1512]], "relaxed_in": "r²SCAN", "starting_structure": "a calculated one from the Materials Project"}, "values": {"host_band_gap_eV": 1.29, "stable_charges": [0, -1], "transition_levels": [{"charges": "0/-1", "above_valence_band_eV": null, "below_conduction_band_eV": null}]}, "ground_state": {"method": "r²SCAN", "program": "our DFT code", "energy_above_hull_meV_per_atom": 0, "magnetic_order": "none"}, "notes_on_the_results": {"notes": ["VASP then ran HSE06 on three of the defect's structures and on the perfect cell, with the atoms held. Those are the states that were stable in r²SCAN or might become so, and the hybrid hasn't tested any other charge. The valence-band top is the perfect cell's highest level, moved by r²SCAN's step from its k-point to the true top, and the gap of 1.3 eV is HSE06's by our DFT code.", "A carrier is widely spread in the hybrid. In so small a cell its exchange with itself and the size correction then make its level too deep, so that isn't settled. In our tests such acceptors came out 0.15 to 0.35 eV deeper than measured.", "As the Fermi level rises through the gap, the defect's charge goes from 0 to −1. (0/−1) isn't settled, and came out 0.34 eV above the valence-band top and 0.95 eV below the conduction-band bottom. No positive state was found to be stable in the gap (though the crossing (+1/0) lies only 0.12 eV inside the valence band).", "Counting from the valence-band top, the study from r²SCAN's energies, in the same gap, has (0/−1) at 0.09 eV.", "At a charge of −1, it has 3 Nb at 2.17 Å and 1 S at 2.81 Å, where S had 3 Nb at 2.52 Å and 1 S at 3.07 Å, and lies 0.4 Å off the site. At a charge of 0, with one unpaired electron and 48% of the atoms' spin on two Nb, it has 3 Nb at 2.11 to 2.14 Å and 1 S at 2.76 Å, where S had 3 Nb at 2.52 Å and 1 S at 3.07 Å, and lies 0.4 Å off the site.", "At a charge of 0 a carrier has a wide orbital, which in so small a cell gains up to 0.09 eV too much by exchange with itself, so it may be bound that much less.", "Another form of this crystal is 5 meV per atom lower, so this one may be unstable to a distortion that this supercell can't hold.", "The remaining notes are on the crystal's structure and ground state.", "At its size, the gap in r²SCAN is typically 20 to 40% too narrow, by our tests, and can be under half the real one."], "on_the_method": {"known_error": "Only two deep acceptors' levels were checked, which were 0.06 and 0.13 eV deeper than measured."}}, "run_times": {"this_property": ["Our DFT code, r²SCAN single point (8 atoms, 98 k-points): 5 s on 4 vCPUs (Intel Xeon).", "Our DFT code, HSE06 single point with band energies (8 atoms, 128 k-points, bands at 5 k-points): 59 s on 16 vCPUs (Intel Xeon).", "Our DFT code, r²SCAN single point with band energies (8 atoms, 162 k-points, bands at 4 k-points): 7 s on 4 vCPUs (Intel Xeon).", "Our DFT code, r²SCAN DFPT Γ-point phonons, permittivity and Born charges with their ground state (8 atoms, 162 k-points, further k-points of its own for the field's response): 16 s on 16 vCPUs (AMD EPYC).", "pydefect, finite-size charge corrections, 10 runs: 2 to 3 s each on 4 vCPUs, summing to 25 s.", "Its runs, timed or not, include those on the perfect crystal, and the semilocal search for the defect's structures."]}}